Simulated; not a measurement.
{"material": "Zn(0001) on ZrSiO₄(100) (zircon structure)", "family": "metal films on oxides and halides", "design": {"metal": "Zn(0001)", "substrate": "ZrSiO4(100)"}, "interface": "Zn(0001) on ZrSiO₄(100) (zircon structure)", "metal_structure": "hcp", "model": "A clean film on a clean face, at 0 K. It is strained to a common cell with at least six of its atoms to a layer, and never to a smaller one or a multiple of that, even where the two lattices match, so it usually meets the face at many different sites. The work of adhesion is the work to part them, or twice the metal's surface energy if that is less. The contact angle follows from it by the Young–Dupré equation.", "method": "r²SCAN+rVV10 with PAW at 450 eV, in the DFT code. The learned potential PET-MAD searched for the face's reconstruction and the film's placing, and DFT relaxed the lowest that it found, with the ceramic's lower half held and the film's outer layers rigid. There is no dipole correction. Each material's crystal and surface energy, and an insulator's band edges, were calculated once beforehand, and aren't among this design's timed runs.", "check_against_measurements": {"summary": "The work of adhesion was compared with published wetting, mostly read at second hand (Harding 1970, Ogino 1973, Li 1992, Gladkikh 2015, and others). Nearly all is of liquid drops, whose works were divided by 0.78, the median ratio of the liquids' measured tensions to the calculated surface energies. On 46 pairs, changes were 0.73 J/m² off, against 0.84 for predicting none, but changes of substrate alone were no better than predicting none, and Fe, Co and Ni on silica came out about 1 J/m² too low. So the least change is supported only for a change of metal. A single contact angle, fitted to all pairs, does better, at 0.60. Pairs that reacted in the laboratory were left out, though some are allowed here, such as Ti on MgO. The angle was not scored, and the height and the barrier are unchecked. Three pairs that were found later, on Y₂O₃ and BaTiO₃, were missed by 0.4 to 0.6 J/m², and leave those figures nearly as they are. Only 16 of the listed crystals were compared, so the rest are unchecked, as are films of Sb, Bi and compounds.", "properties": {"work of adhesion": {"bar": "missed, with an error in a change of 0.73 J/m² where at most 0.45 was allowed, and 73% of signs right where 80% were needed", "least_change_taken_as_resolved": "0.8 J/m²"}}, "failed": {"a work of adhesion's change between two substrates": "an error in a change of 0.68 J/m², against a bar of 0.45 and 0.60 for predicting no change"}}, "work_of_adhesion_J_per_m2": 0.53, "work_to_part_J_per_m2": 0.53, "work_to_part_before_sides_relax_J_per_m2": 0.68, "work_to_part_by_PET_MAD_J_per_m2": 0.42, "given_back_as_sides_relax_J_per_m2": {"film": 0.08, "ceramic": 0.07}, "contact_angle_degrees": 95, "metal_surface_energy_J_per_m2": 0.58, "ceramic_surface_energy_mean_of_both_faces_J_per_m2": 1.28, "first_layer_above_highest_ceramic_atom_angstrom": 2.42, "first_layer_to_nearest_ceramic_atom": {"Zn–O": {"least_angstrom": 2.12, "mean_angstrom": 3.04, "film_atoms": 14, "film_atoms_near_the_least": 4, "near_means_within_angstrom": 0.35}, "Zn–Zr": {"least_angstrom": 3.68, "mean_angstrom": 4.03, "film_atoms": 14, "film_atoms_near_the_least": 8, "near_means_within_angstrom": 0.35}, "Zn–Si": {"least_angstrom": 3.29, "mean_angstrom": 3.95, "film_atoms": 14, "film_atoms_near_the_least": 3, "near_means_within_angstrom": 0.35}}, "in_the_top_angstrom_of_a_cell_of_the_bare_face": "2 O", "area_angstrom2": 79.1, "film_principal_strains": [-0.0025, -0.0459], "angle_as_laid_between_film_shortest_in_plane_bond_and_face_shortest_repeat_degrees": 10.4, "k_mesh": [4, 2, 1], "electron_barrier_with_HSE06_edges_eV": 1.3, "ceramic_HSE06_gap_on_its_mesh_eV": 6.51, "barrier_range_over_the_middle_atoms_eV": 0.3, "barrier_definition": "The bulk's HSE06 conduction edge, lined up on the electrostatic potential at the slab's middle atoms, less the slab's r²SCAN+rVV10 Fermi level. The range is the span of those atoms' line-ups. That span is between single sites of a thin, relaxed slab, and isn't the mean's error. In 173 test designs the innermost atoms alone moved the mean by at most about 0.25 eV.", "bulk_HSE06_and_r2SCAN_edges_seconds_on_16_CPUs": 24, "structure_relaxed_by_PET_MAD": {"cell_angstrom": [[0.0, 6.607, 0.0], [-11.965, 0.0, 0.0], [0.0, 0.0, 30.085]], "elements": ["O", "O", "O", "O", "Zr", "Zr", "Si", "Si", "O", "O", "O", "O", "Zr", "Zr", "Si", "Si", "O", "O", "O", "O", "O", "O", "O", "O", "O", "O", "O", "O", "Zr", "Zr", "Si", "Si", "O", "O", "O", "O", "Zr", "Zr", "Si", "Si", "O", "O", "O", "O", "O", "O", "O", "O", "O", "O", "O", "O", "Zr", "Zr", "Si", "Si", "O", "O", "O", "O", "Zr", "Zr", "Si", "Si", "O", "O", "O", "O", "O", "O", "O", "O", "Zn", "Zn", "Zn", "Zn", "Zn", "Zn", "Zn", "Zn", "Zn", "Zn", "Zn", "Zn", "Zn", "Zn", "Zn", "Zn", "Zn", "Zn", "Zn", "Zn", "Zn", "Zn", "Zn", "Zn", "Zn", "Zn", "Zn", "Zn", "Zn", "Zn", "Zn", "Zn", "Zn", "Zn", "Zn", "Zn", "Zn", "Zn", "Zn", "Zn", "Zn", "Zn", "Zn", "Zn", "Zn", "Zn", "Zn", "Zn", "Zn", "Zn", "Zn", "Zn", "Zn", "Zn", "Zn", "Zn"], "positions_angstrom": [[-3.484, 1.65, 5.501], [-9.466, 1.65, 5.501], [-2.5, 4.954, 5.5], [-8.482, 4.954, 5.5], [-0.82, 4.954, 6.722], [-6.802, 4.954, 6.722], [-2.278, 1.65, 6.563], [-8.261, 1.65, 6.563], [-1.14, 2.841, 6.546], [-7.123, 2.841, 6.546], [-1.139, 0.46, 6.547], [-7.122, 0.46, 6.547], [-5.164, 1.65, 6.723], [-11.146, 1.65, 6.723], [-3.704, 4.953, 6.563], [-9.686, 4.953, 6.563], [-4.842, 6.144, 6.547], [-10.824, 6.144, 6.547], [-4.843, 3.763, 6.546], [-10.825, 3.763, 6.546], [-3.259, 1.651, 7.91], [-9.242, 1.651, 7.91], [-2.722, 4.954, 7.909], [-8.704, 4.954, 7.909], [-0.337, 4.955, 8.768], [-6.319, 4.955, 8.768], [-5.646, 1.653, 8.768], [-11.629, 1.653, 8.768], [-3.739, 1.652, 9.986], [-9.722, 1.652, 9.986], [-5.235, 4.956, 9.986], [-11.217, 4.956, 9.986], [-4.164, 6.174, 9.986], [-10.146, 6.174, 9.986], [-4.164, 3.737, 9.986], [-10.146, 3.737, 9.986], [-2.244, 4.956, 9.986], [-8.226, 4.956, 9.986], [-0.748, 1.652, 9.986], [-6.73, 1.652, 9.986], [-1.819, 2.87, 9.986], [-7.801, 2.87, 9.986], [-1.819, 0.434, 9.986], [-7.801, 0.434, 9.986], [-0.312, 4.954, 11.242], [-6.304, 4.953, 11.232], [-5.66, 1.656, 11.232], [-11.653, 1.656, 11.242], [-3.275, 1.656, 12.117], [-9.278, 1.659, 12.103], [-2.686, 4.943, 12.106], [-8.69, 4.949, 12.116], [-0.774, 4.947, 13.248], [-6.756, 4.961, 13.252], [-2.274, 1.63, 13.416], [-8.245, 1.664, 13.375], [-1.146, 2.834, 13.446], [-7.134, 2.864, 13.408], [-1.139, 0.442, 13.431], [-7.124, 0.468, 13.374], [-5.208, 1.641, 13.25], [-11.186, 1.657, 13.246], [-3.716, 4.936, 13.38], [-9.688, 4.974, 13.419], [-4.833, 6.137, 13.378], [-10.822, 6.162, 13.434], [-4.831, 3.74, 13.413], [-10.816, 3.77, 13.448], [-3.442, 1.577, 14.53], [-9.392, 1.672, 14.512], [-2.564, 4.931, 14.514], [-8.515, 5.031, 14.529], [-6.426, 7.78, 16.983], [-5.505, 5.452, 16.935], [-4.664, 9.722, 17.326], [-9.008, 8.245, 16.575], [-8.178, 5.796, 16.564], [-7.259, 10.144, 17.317], [-11.538, 8.686, 17.326], [-10.628, 6.353, 17.329], [-9.798, 10.55, 17.43], [-14.105, 9.223, 17.435], [-13.304, 6.808, 17.336], [-12.372, 4.469, 17.304], [-15.753, 7.426, 16.529], [-14.902, 4.944, 16.589], [-7.565, 8.573, 19.629], [-6.726, 6.235, 19.276], [-5.863, 10.503, 19.723], [-10.103, 9.062, 19.752], [-9.231, 6.712, 19.856], [-8.383, 4.358, 19.806], [-12.696, 9.566, 19.784], [-11.83, 7.198, 19.724], [-10.964, 4.843, 19.754], [-15.287, 10.024, 19.821], [-14.435, 7.654, 19.763], [-13.582, 5.308, 19.694], [-5.019, 8.105, 19.577], [-16.141, 5.777, 19.782], [-6.422, 7.681, 22.214], [-5.567, 5.321, 22.214], [-4.713, 9.569, 22.214], [-8.986, 8.153, 22.214], [-8.131, 5.793, 22.214], [-7.276, 10.041, 22.214], [-11.55, 8.625, 22.214], [-10.695, 6.265, 22.214], [-9.84, 10.513, 22.214], [-14.114, 9.097, 22.214], [-13.259, 6.737, 22.214], [-12.404, 4.377, 22.214], [-15.823, 7.209, 22.214], [-14.968, 4.849, 22.214], [-7.561, 8.625, 24.585], [-6.707, 6.265, 24.585], [-5.852, 10.513, 24.585], [-10.125, 9.097, 24.585], [-9.271, 6.737, 24.585], [-8.416, 4.377, 24.585], [-12.689, 9.569, 24.585], [-11.834, 7.209, 24.585], [-10.98, 4.849, 24.585], [-15.253, 10.041, 24.585], [-14.398, 7.681, 24.585], [-13.544, 5.321, 24.585], [-4.997, 8.153, 24.585], [-16.108, 5.793, 24.585]]}, "structure_relaxed_by_DFT": {"cell_angstrom": [[0.0, 6.607, 0.0], [-11.965, 0.0, 0.0], [0.0, 0.0, 30.085]], "elements": ["O", "O", "O", "O", "Zr", "Zr", "Si", "Si", "O", "O", "O", "O", "Zr", "Zr", "Si", "Si", "O", "O", "O", "O", "O", "O", "O", "O", "O", "O", "O", "O", "Zr", "Zr", "Si", "Si", "O", "O", "O", "O", "Zr", "Zr", "Si", "Si", "O", "O", "O", "O", "O", "O", "O", "O", "O", "O", "O", "O", "Zr", "Zr", "Si", "Si", "O", "O", "O", "O", "Zr", "Zr", "Si", "Si", "O", "O", "O", "O", "O", "O", "O", "O", "Zn", "Zn", "Zn", "Zn", "Zn", "Zn", "Zn", "Zn", "Zn", "Zn", "Zn", "Zn", "Zn", "Zn", "Zn", "Zn", "Zn", "Zn", "Zn", "Zn", "Zn", "Zn", "Zn", "Zn", "Zn", "Zn", "Zn", "Zn", "Zn", "Zn", "Zn", "Zn", "Zn", "Zn", "Zn", "Zn", "Zn", "Zn", "Zn", "Zn", "Zn", "Zn", "Zn", "Zn", "Zn", "Zn", "Zn", "Zn", "Zn", "Zn", "Zn", "Zn", "Zn", "Zn", "Zn", "Zn"], "positions_angstrom": [[-3.484, 1.65, 5.501], [-9.466, 1.65, 5.501], [-2.5, 4.954, 5.5], [-8.482, 4.954, 5.5], [-0.82, 4.954, 6.722], [-6.802, 4.954, 6.722], [-2.278, 1.65, 6.563], [-8.261, 1.65, 6.563], [-1.14, 2.841, 6.546], [-7.123, 2.841, 6.546], [-1.139, 0.46, 6.547], [-7.122, 0.46, 6.547], [-5.164, 1.65, 6.723], [-11.146, 1.65, 6.723], [-3.704, 4.953, 6.563], [-9.686, 4.953, 6.563], [-4.842, 6.144, 6.547], [-10.824, 6.144, 6.547], [-4.843, 3.763, 6.546], [-10.825, 3.763, 6.546], [-3.259, 1.651, 7.91], [-9.242, 1.651, 7.91], [-2.722, 4.954, 7.909], [-8.704, 4.954, 7.909], [-0.337, 4.955, 8.768], [-6.319, 4.955, 8.768], [-5.646, 1.653, 8.768], [-11.629, 1.653, 8.768], [-3.739, 1.652, 9.986], [-9.722, 1.652, 9.986], [-5.235, 4.956, 9.986], [-11.217, 4.956, 9.986], [-4.164, 6.174, 9.986], [-10.146, 6.174, 9.986], [-4.164, 3.737, 9.986], [-10.146, 3.737, 9.986], [-2.244, 4.956, 9.986], [-8.226, 4.956, 9.986], [-0.748, 1.652, 9.986], [-6.73, 1.652, 9.986], [-1.819, 2.87, 9.986], [-7.801, 2.87, 9.986], [-1.819, 0.434, 9.986], [-7.801, 0.434, 9.986], [-0.326, 4.952, 11.214], [-6.319, 4.953, 11.201], [-5.646, 1.655, 11.201], [-11.639, 1.654, 11.214], [-3.27, 1.659, 12.055], [-9.27, 1.661, 12.049], [-2.695, 4.947, 12.049], [-8.694, 4.945, 12.056], [-0.78, 4.948, 13.27], [-6.764, 4.961, 13.253], [-2.27, 1.634, 13.362], [-8.235, 1.662, 13.321], [-1.151, 2.838, 13.387], [-7.131, 2.864, 13.354], [-1.147, 0.441, 13.371], [-7.12, 0.465, 13.318], [-5.198, 1.645, 13.254], [-11.187, 1.655, 13.27], [-3.732, 4.942, 13.319], [-9.698, 4.971, 13.359], [-4.844, 6.14, 13.317], [-10.822, 6.163, 13.367], [-4.837, 3.742, 13.346], [-10.813, 3.765, 13.387], [-3.456, 1.584, 14.454], [-9.389, 1.658, 14.445], [-2.58, 4.937, 14.444], [-8.515, 5.027, 14.455], [-6.448, 7.719, 16.878], [-5.55, 5.39, 16.856], [-4.693, 9.652, 17.024], [-9.005, 8.198, 16.536], [-8.157, 5.793, 16.552], [-7.279, 10.078, 17.038], [-11.551, 8.667, 16.979], [-10.676, 6.311, 17.002], [-9.827, 10.538, 17.114], [-14.112, 9.184, 17.112], [-13.266, 6.792, 17.009], [-12.379, 4.43, 16.953], [-15.793, 7.31, 16.604], [-14.944, 4.909, 16.526], [-7.558, 8.618, 19.405], [-6.704, 6.279, 19.296], [-5.847, 10.525, 19.353], [-10.107, 9.089, 19.391], [-9.253, 6.743, 19.402], [-8.401, 4.39, 19.404], [-12.688, 9.581, 19.395], [-11.832, 7.215, 19.383], [-10.977, 4.862, 19.404], [-15.265, 10.052, 19.459], [-14.415, 7.678, 19.416], [-13.574, 5.324, 19.32], [-4.989, 8.149, 19.295], [-16.116, 5.802, 19.403], [-6.421, 7.72, 21.775], [-5.566, 5.36, 21.775], [-4.711, 9.607, 21.775], [-8.985, 8.191, 21.775], [-8.13, 5.832, 21.775], [-7.275, 10.079, 21.775], [-11.548, 8.663, 21.775], [-10.694, 6.304, 21.775], [-9.839, 10.551, 21.775], [-14.112, 9.135, 21.775], [-13.258, 6.776, 21.775], [-12.403, 4.416, 21.775], [-15.822, 7.248, 21.775], [-14.967, 4.888, 21.775], [-7.56, 8.663, 24.145], [-6.706, 6.304, 24.145], [-5.851, 10.551, 24.145], [-10.124, 9.135, 24.145], [-9.269, 6.776, 24.145], [-8.415, 4.416, 24.145], [-12.688, 9.607, 24.145], [-11.833, 7.248, 24.145], [-10.979, 4.888, 24.145], [-15.252, 10.079, 24.145], [-14.397, 7.72, 24.145], [-13.543, 5.36, 24.145], [-4.996, 8.191, 24.145], [-16.106, 5.832, 24.145]]}, "run_times": ["search of a film's placings with PET-MAD (128 atoms): 135 s on 16 vCPUs (AMD EPYC).", "r²SCAN+rVV10 relaxation of a slab, 5 runs (56 to 128 atoms): 56 to 706 s each on 16 vCPUs (AMD EPYC, Intel Xeon).", "r²SCAN+rVV10 levels of a slab (128 atoms): 122 s on 16 vCPUs (Intel Xeon)."]}